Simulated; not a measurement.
{"formula": "KNiF3", "space_group": "Pm-3m", "property": "the elastic constants, and the bulk, shear and Young's moduli", "method": {"name": "small strains, starting from the crystal as relaxed in BEEF-vdW", "program": "VASP 6.6.1", "run_in": "BEEF-vdW", "as_run": ["VASP strained the relaxed crystal, in BEEF-vdW."], "in_general": "The cell is strained slightly along each independent direction, its atoms are relaxed, and the elastic constants are read from the stresses, in the ground state's own method and magnetic order. The moduli are Hill's means for a dense polycrystal at 0 K. They say how a perfect crystal gives at first, and nothing of when it yields or breaks. Our DFT code, VASP or ABINIT gives the forces and stresses, and our own scripts fit the constants to them. Outside our DFT code they also relax the atoms, and they correct VASP's stress for its cutoff."}, "notes": ["VASP strained the relaxed crystal, in BEEF-vdW."], "values": {"bulk_modulus_in_GPa": 68, "shear_modulus_in_GPa": 38, "Young's_modulus_in_GPa": 95}, "structure": {"cell": {"a": 4.111}, "sites": [["K", "1a", 0, 0, 0], ["Ni", "1b", 0.5, 0.5, 0.5], ["F", "3c", 0, 0.5, 0.5]], "relaxed_in": "BEEF-vdW", "starting_structure": "a measured one from the Crystallography Open Database"}, "notes_on_the_results": {"notes": ["Elastic constants in GPa (atoms relaxed under strains of about 1%): C₁₁ = 125, C₁₂ = 40.3, C₄₄ = 34.9.", "A polycrystal, by Hill's mean: bulk modulus 68.3 GPa, shear modulus 37.6 GPa, Young's modulus 95.3 GPa, Poisson's ratio 0.27."]}, "run_times": {"this_calculation": ["The learned potential PET-OMat, finite-difference Hessian to precondition DFT's relaxation, 3 runs (10 atoms): 1 s each on 4 vCPUs (AMD EPYC), summing to 3 s.", "VASP, BEEF-vdW relaxation in a fixed cell for the elastic constants, 3 runs (10 atoms, 5×5×5 k-mesh, spin-polarised, 1 step): 82 s to 3.1 min each on 16 vCPUs (AMD EPYC), summing to 7.2 min.", "Together these used 1.9 vCPU-hours."]}}